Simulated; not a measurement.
{"formula": "CsKNi(CN)4", "space_group": "C2/c", "property": "dielectric response", "method": {"name": "r²SCAN perturbation theory, at 0 K", "program": "dft", "known_error": "In our tests against measurements, in r²SCAN, electronic permittivities under 5, in transition metals' compounds, were typically 10% off (4 crystals), and static ones under 20 were 4% off (85, mostly measured at room temperature)."}, "notes": ["The indices and the reflectance, at normal incidence, hold well below the gap and above the vibrations, and the polarisability is by Clausius and Mossotti's relation. A single permittivity is a mean over directions, and the single index and the reflectance follow from the mean electronic permittivity. The principal indices are listed lowest first, and the birefringence is their spread.", "Tensors have x along a and y in the plane of a and b, and a Born tensor is that of the atom at its site's listed position, with a row for each direction of the field. An element's sites are numbered in the structure's order.", "The listed frequencies are harmonic, at Γ and transverse, with each degenerate set given once. Stability away from Γ wasn't calculated.", "The remaining notes are on the crystal's structure and ground state.", "The gap in r²SCAN is typically 20 to 30% too narrow, by our tests."], "structure": {"cell": {"a": 10.089, "b": 13.838, "c": 7.355, "beta": 123.52}, "sites": [["Cs", "4e", 0, 0.126, 0.25], ["K", "4e", 0, 0.4879, 0.25], ["Ni", "4c", 0.25, 0.25, 0], ["C", "8f", 0.1609, 0.305, 0.7302], ["C", "8f", 0.2299, 0.1318, 0.8731], ["N", "8f", 0.1067, 0.3393, 0.5584], ["N", "8f", 0.2213, 0.0583, 0.7898]], "relaxed_in": "r²SCAN", "starting_structure": "a calculated one from the Open Quantum Materials Database"}, "values": {"static_permittivity": 5.58, "electronic_permittivity": 2.58, "ionic_permittivity": 3.0, "refractive_index": 1.61, "principal_refractive_indices": [1.478, 1.659, 1.676], "birefringence": 0.198, "reflectance_below_the_gap": 0.054, "electronic_polarisability_Å3_per_formula_unit": 17.6, "static_permittivity_tensor": [[5.36, 0, -0.16], [0, 5.55, 0], [-0.16, 0, 5.83]], "electronic_permittivity_tensor": [[2.2, 0, -0.08], [0, 2.75, 0], [-0.08, 0, 2.8]], "born_charges_e": [{"site": "Cs", "mean": 1.3, "tensor": [[1.32, 0, 0], [0, 1.28, 0], [-0.03, 0, 1.31]]}, {"site": "K", "mean": 1.26, "tensor": [[1.17, 0, 0.02], [0, 1.43, 0], [-0.04, 0, 1.19]]}, {"site": "Ni", "mean": -0.35, "tensor": [[0.49, 0.08, 0.22], [0.04, -0.79, 0.04], [0.28, 0.04, -0.75]]}, {"site": "C1", "mean": 0.36, "tensor": [[-0.13, -0.03, -0.1], [0.01, 0.37, -0.27], [-0.16, -0.26, 0.83]]}, {"site": "C2", "mean": 0.37, "tensor": [[-0.03, -0.14, -0.1], [-0.13, 0.77, 0.25], [-0.12, 0.22, 0.38]]}, {"site": "N1", "mean": -0.92, "tensor": [[-0.67, -0.05, 0.05], [-0.07, -0.82, 0.27], [0.11, 0.32, -1.27]]}, {"site": "N2", "mean": -0.92, "tensor": [[-0.66, 0.11, 0.04], [0.14, -1.28, -0.25], [0.06, -0.29, -0.81]]}], "infrared_active_frequencies_cm-1": [49, 51, 62, 64, 75, 77, 82, 106, 109, 118, 118, 129, 144, 147, 148, 148, 176, 421, 424, 436, 437, 446, 447, 479, 482, 558, 559, 565, 566, 2152, 2152, 2161, 2162], "permittivity_that_each_adds": [0.27, 0.24, 0.29, 0.05, 0.02, 0.15, 0.44, 0.18, 0.0, 0.68, 0.02, 0.12, 0.08, 0.01, 0.06, 0.29, 0.03, 0.0, 0.0, 0.02, 0.0, 0.01, 0.0, 0.0, 0.0, 0.0, 0.0, 0.0, 0.0, 0.0, 0.01, 0.01, 0.0], "other_optical_frequencies_cm-1": [44, 48, 56, 65, 71, 84, 98, 113, 115, 122, 133, 136, 146, 169, 315, 319, 323, 327, 355, 357, 427, 427, 441, 443, 522, 523, 2171, 2171, 2193, 2194], "highest_polar_longitudinal_frequency_cm-1": 2168}, "ground_state": {"method": "r²SCAN", "program": "dft", "energy_above_hull_meV_per_atom": 63, "magnetic_order": "none"}, "notes_on_the_results": {"notes": ["Of the 3.00 that the ions add to the mean permittivity, 0.68 comes from the vibration at 118 cm⁻¹ (kinetic energy 69% N, 15% K and 11% Ni), 0.44 from that at 82 cm⁻¹ (56% K, 17% N and 12% Cs) and 0.29 from that at 148 cm⁻¹ (47% K and 44% N). The lowest vibration that adds 0.1 or more is at 49 cm⁻¹ (55% Cs, 20% K and 11% Ni), and adds 0.27. The polar vibrations' mean frequency, weighted by what each adds and taken over inverse squares, is 79 cm⁻¹.", "The lowest optical vibration's kinetic energy is 98% Cs, and the highest one's 57% C and 43% N.", "The structure's symmetry forbids piezoelectricity.", "The remaining notes are on the crystal's structure and ground state.", "The crystal's relaxation began in space group P-1 with 22 atoms in the primitive cell, and ended within 0.03 Å of the higher symmetry of space group C2/c."]}, "run_times": {"this_property": ["r²SCAN DFPT Γ-point phonons, permittivity and Born charges with their ground state (22 atoms, 3×3×3 k-mesh, further k-points of its own for the field's response): 2.0 min on 16 vCPUs (Intel Xeon)."]}}